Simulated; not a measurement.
{"formula": "BaLa2CrO5", "space_group": "Immm", "property": "dielectric response", "method": {"name": "PBEsol+U (U = 2.8 eV on Cr) perturbation theory, at 0 K, in its magnetic order and averaged over that order's domains", "program": "dft", "known_error": "In our tests of PBEsol on magnetic insulators, nearly all with a U, the electronic permittivity was typically 17% above the measured one (17 crystals, whose mean errors ran from 5 to 40%), and the static one typically 15% off, mostly too high, and at worst by about 43% (19, many measured at room temperature)."}, "notes": ["The indices and the reflectance, at normal incidence, hold well below the gap and above the vibrations, and the polarisability is by Clausius and Mossotti's relation. A single permittivity is a mean over directions, and the single index and the reflectance follow from the mean electronic permittivity. The principal indices are listed lowest first, and the birefringence is their spread.", "Tensors have x along a and y in the plane of a and b, and a Born tensor is that of the atom at its site's listed position, with a row for each direction of the field. An element's sites are numbered in the structure's order.", "The listed frequencies are harmonic, at Γ and transverse, with each degenerate set given once, and a negative one is imaginary. Stability away from Γ wasn't calculated.", "The remaining notes are on the crystal's structure and ground state.", "In our tests on oxides, the gap in r²SCAN with a U missed measured ones by 0.5 eV on average, and was about as often too wide as too narrow.", "r²SCAN+U can choose the wrong magnetic order, or give one to a crystal that really has none."], "caution": "Some of these results are doubtful; see the notes after them.", "values": {"static_permittivity": null, "electronic_permittivity": 5.38, "ionic_permittivity": null, "refractive_index": 2.32, "principal_refractive_indices": [2.287, 2.311, 2.36], "birefringence": 0.074, "reflectance_below_the_gap": 0.158, "electronic_polarisability_Å3_per_formula_unit": 19.8, "static_permittivity_tensor": null, "electronic_permittivity_tensor": [[5.23, 0, 0], [0, 5.34, 0], [0, 0, 5.57]], "born_charges_e": [{"site": "Ba", "mean": 2.94, "tensor": [[2.78, 0, 0], [0, 3.31, 0], [0, 0, 2.74]]}, {"site": "La", "mean": 4.0, "tensor": [[3.92, 0, 0], [0, 3.87, 0], [0, 0, 4.2]]}, {"site": "Cr", "mean": 1.99, "tensor": [[2.49, 0, 0], [0, 1.52, 0], [0, 0, 1.94]]}, {"site": "O1", "mean": -2.42, "tensor": [[-3.23, 0, 0], [0, -1.41, 0], [0, 0, -2.63]]}, {"site": "O2", "mean": -2.63, "tensor": [[-2.47, 0, 0], [0, -2.79, 0.5], [0, 0.4, -2.61]]}], "infrared_active_frequencies_cm-1": [-37, -36, 78, 83, 141, 171, 203, 223, 264, 277, 319, 375, 507, 710], "permittivity_that_each_adds": null, "other_optical_frequencies_cm-1": [123, 125, 144, 167, 192, 208, 232, 267, 368, 447], "highest_polar_longitudinal_frequency_cm-1": 754}, "structure": {"cell": {"a": 3.87, "b": 6.067, "c": 12.182}, "sites": [["Ba", "2a", 0, 0, 0], ["La", "4j", 0.5, 0, 0.2956], ["Cr", "2c", 0.5, 0.5, 0], ["O", "2d", 0.5, 0, 0.5], ["O", "8l", 0, 0.2446, 0.3545]], "relaxed_in": "r²SCAN+U (U = 1 eV on Cr)", "starting_structure": "a guess, made by putting other elements into a structure that a learned potential had relaxed, and scaling its cell"}, "ground_state": {"method": "r²SCAN+U", "program": "dft", "energy_above_hull_meV_per_atom": 112, "magnetic_order": "antiferromagnetic"}, "notes_on_the_results": {"notes": ["In r²SCAN+U the gap is under 0.3 eV, so the crystal was relaxed again in PBEsol+U, with a U of 2.8 eV on Cr. These results are for that crystal, and the structure that is given is the one from which it began. The new cell is 2.3% smaller, and its gap on the k-mesh is 0.39 eV.", "The least direct gap is only 0.34 eV in PBEsol+U, whose gaps are usually too narrow, so the electronic permittivity and the figures that grow with it may be too large. In our tests r²SCAN's ε∞ was 7% above measurement in GaAs, but 29% in Cu₂O, whose band edge has d states.", "The static permittivity is too unsure to count as a result. A vibration at Γ is imaginary, at 37i cm⁻¹, so in PBEsol+U the crystal would distort, unless zero-point motion or heat holds it. The ions' response holds only at a minimum. Moving the atoms along the vibration at 37i cm⁻¹ would lower the space group to Imm2. From the electrons and the real vibrations alone, the static permittivity would be 19.5 along a, 28.2 along b and 27.7 along c, with a mean of 25.1. That leaves out a polar vibration that came out imaginary or at zero, so a real crystal's value may be far higher for a field along that vibration's dipole.", "The lowest optical vibration's kinetic energy is 30% Cr, 30% Ba, 22% La and 18% O, and the highest one's 77% O and 23% Cr.", "By site, the lowest vibration's kinetic energy is 30% Cr, 30% Ba, 22% La and 17% O2.", "With so narrow a gap the electronic permittivity can be far off.", "The structure's symmetry forbids piezoelectricity.", "The remaining notes are on the crystal's structure and ground state.", "The lowest calculated mixture of competing phases rests on the fitted energy of Cr, with which that metal's compounds are usually off by 0.1 eV for each of its atoms, and seldom by over 0.3. Alloys and other metal-rich compounds of Cr are left out in r²SCAN+U, and one of them might lower the mixture."]}, "run_times": {"this_property": ["PBEsol+U single point, 4 runs (18 atoms, spin-polarised): from 11 s (3×3×3 k-mesh, light settings) to 20 s (32 k-points) on 4 vCPUs (Intel Xeon), summing to 60 s.", "PBEsol+U single point, 2 runs (18 atoms, spin-polarised): 16 s (135 k-points) and 27 s (192 k-points) on 16 vCPUs (Intel Xeon).", "PBEsol+U search for the lowest filling of the orbitals, 2 runs (18 atoms, 8 k-points, spin-polarised, light settings): 7 to 23 s each on 4 vCPUs (Intel Xeon).", "PBEsol+U relaxation (18 atoms, 4×4×4 k-mesh, spin-polarised, 6 steps): 24 s on 16 vCPUs (Intel Xeon).", "PBEsol+U single point with band energies, 2 runs (18 atoms, 135 k-points, spin-polarised): 29 s (bands at 20 k-points) and 62 s (bands at 152 k-points) on 16 vCPUs (Intel Xeon).", "PBEsol+U DFPT Γ-point phonons, permittivity and Born charges with their ground state (18 atoms, 135 k-points, further k-points of its own for the field's response, spin-polarised): 5.5 min on 16 vCPUs (Intel Xeon).", "PBEsol+U DFPT Γ-point phonons with their ground state (18 atoms, 576 k-points, spin-polarised): 18 min on 16 vCPUs (Intel Xeon).", "Together these used 7.1 vCPU-hours."]}}